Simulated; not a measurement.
{"title": "On MgF₂(110), one Mg atom takes 2 SCH₃ in exchange for the surface's halide", "sort": "ligand exchange", "process": "A model of a step in thermal atomic layer etching. Materials and reagents are varied systematically, so this pair needn't be a known or workable etch.", "surface": "MgF₂(110). The reacting atom is one of the top Mg atoms, chosen for its low coordination. It starts with 5 F as neighbours, of which no F is terminal.", "notation": "Each energy is that of its equation's right side less the left, so it's negative where energy is released. What isn't in square brackets is a gas.", "series": [{"series": "On fluorides and fluorinated surfaces, a metal atom takes 2 SCH₃ in exchange for the surface's halide", "what_changes": "the surface", "here": "MgF₂(110)"}, {"series": "On MgF₂(110), one Mg atom takes 2 of an anionic ligand in exchange for the surface's halide", "what_changes": "the ligand", "here": "SCH₃"}, {"series": "On MgF₂(110), one Mg atom takes one SCH₃ after another", "what_changes": "their number", "here": 2}, {"series": "On fluorides and fluorinated surfaces, a metal atom takes as many SCH₃ as its valence", "what_changes": "the surface", "here": "MgF₂(110)"}], "method": {"slab": "The slab was cut from the crystal, at r²SCAN+rVV10's lattice, as a stoichiometric and nonpolar one whose ending the learned potential PET-MAD chose. Both its sides were relaxed in r²SCAN+rVV10 before its lowest atoms were held. For this record DFT relaxed all but the 40 held atoms of the slab's 144 (Mg₄₈F₉₆), in a periodic cell of 13.02 by 13.78 Å at 62° (1.58 nm²) that is 30 Å high.", "dft": "Plane-wave PAW DFT in our DFT code, with a cutoff of 570 eV (around which the plane waves fade out), the Γ point alone, Gaussian smearing of 0.02 eV and a dipole correction. Each gas is one molecule in a box, at the same cutoff. Structures were converged on r²SCAN+rVV10's own forces, to 0.03 eV/Å unless a doubt says otherwise, by our optimiser, in which a learned potential only chooses the next point. Each energy is then a single point with a search for lower electronic states, magnetic ones included. The values in HSE06-D3(BJ), rev-vdW-DF2, RPBE and ωB97M-V are such single points on r²SCAN+rVV10's structures, and not those methods' own minima or saddles. RPBE has no dispersion term, so can put a state that dispersion binds, as it does a large adsorbed molecule, far too high.", "search": "Each changed surface was searched with the potential PET-MAD-S 1.6, learned from r²SCAN without spin, with D3(BJ) added, in 192 to 528 relaxations from random starts, short hot dynamics, ligands placed anew and hops of anions. Only forms in which every ligand is whole and bonded to the reacting atom, and no other metal atom has moved by over 1.6 Å, were counted. Those counts include a deeper search, from new starts and with more moves of anions, for the surface with 2 SCH₃ on its Mg atom and 2 F fewer and the surface without its Mg atom and 2 F. The vacancy was also searched without the limit on moves. Molecules' shapes and spins were searched with the learned potential OrbMol-v2. DFT relaxed the lowest one or few of each, and its own lowest is given. A lower form may exist.", "crystal": "The bulk crystal is MgF₂ in the space group P4_2/mnm, relaxed in r²SCAN+rVV10, with a 5×5×7 mesh of k-points."}, "known_errors": ["This sort missed our check against the temperatures at which chlorosilanes and TiCl₄ begin to etch fluoride powders, which tests only an order. Over 17 cases, the energy of an atom's whole removal from one flat face in r²SCAN+rVV10 put 28 of 38 like pairs (74%) in the measured order, where the mark was 75% and chance gives 50%. Those cases rest on seven slabs, and no other ligand or sort of surface was tested.", "A search with twice the effort and another seed led DFT to a form of one of the changed surfaces over 0.1 eV lower in 11 of 46 repeated cases (by up to 1.33 eV). Those repeats were made without any deeper search. On halides, slabs with 1.5 to 2.1 times the atoms changed 12 cases' energies by 0.076 eV on average (2.1% of their mean size), and by at most 0.22. VASP, on the same structures and where it found the same total moments, changed 26 cases' energies by 0.035 eV on average (1.3% of their mean size), and by at most 0.18. A finer k-mesh changed 24 cases' energies by 0.007 eV on average (0.2% of their mean size), and by at most 0.08.", "With two or more ligands on the atom, one search alone can miss a far lower form. ", "Molecules and crystals passed our check of the changes between like cases, against measured or tabulated enthalpies, which include the vibrations that these energies lack. r²SCAN+rVV10's mean errors, with their shares of the enthalpies' mean size, were 0.17 eV (5%) for 19 sublimations of halides, 0.10 eV (9%) for 13 gaseous dimers and adducts, 0.31 eV (33%) for 9 gas reactions that each exchange two to four F for Cl (half of it from InF₃ alone) and 0.33 eV (35%) for 4 reactions that form gaseous acetylacetonates. In the first two groups its values mostly lie above the enthalpies. On r²SCAN+rVV10's structures the four shares were 4, 8, 50 and 52% in HSE06-D3(BJ); 11, 10, 39 and 46% in rev-vdW-DF2; 43, 42, 41 and 53% in RPBE; 4, 5, 35 and 24% in ωB97M-V.", "Energies are electronic ones, extrapolated to no smearing, with no zero-point, thermal or entropy terms and no spin–orbit coupling. They hold for this slab and coverage, and the slab's size wasn't varied for this case.", "These are differences between minima. No barrier was calculated, nor any decomposition of the ligands, and each gas is the one written molecule, though some would condense or form larger ones."], "values": [{"quantity": "energy to take up the last ligand from its acid", "definition": "[the surface with 1 SCH₃ on its Mg atom and 1 F fewer] + CH₃SH → [the surface with 2 SCH₃ on its Mg atom and 2 F fewer] + HF", "eV": {"r²SCAN+rVV10": 1.47, "HSE06-D3(BJ)": 1.19, "rev-vdW-DF2": 1.53, "RPBE": 1.98, "ωB97M-V": 1.44}, "agreement": "The 4 methods with dispersion agree on the sign, and span 0.34 eV, or 23% of r²SCAN+rVV10's value. RPBE, without dispersion, has the same sign as r²SCAN+rVV10."}, {"quantity": "energy for the atom to leave with its ligands", "definition": "[the surface with 2 SCH₃ on its Mg atom and 2 F fewer] → [the surface without its Mg atom and 2 F] + Mg(SCH₃)₂", "eV": {"r²SCAN+rVV10": 4.85, "HSE06-D3(BJ)": 4.85, "rev-vdW-DF2": 4.02, "RPBE": 2.19, "ωB97M-V": 4.65}, "agreement": "The 4 methods with dispersion agree on the sign, and span 0.83 eV, or 17% of r²SCAN+rVV10's value. RPBE, without dispersion, has the same sign as r²SCAN+rVV10."}, {"quantity": "energy for the atom to leave as its plain halide", "definition": "[the starting surface] → [the surface without its Mg atom and 2 F] + MgF₂", "eV": {"r²SCAN+rVV10": 6.21, "HSE06-D3(BJ)": 5.95, "rev-vdW-DF2": 5.42, "RPBE": 4.37, "ωB97M-V": 5.95}, "agreement": "The 4 methods with dispersion agree on the sign, and span 0.79 eV, or 13% of r²SCAN+rVV10's value. RPBE, without dispersion, has the same sign as r²SCAN+rVV10."}, {"quantity": "energy of the whole removal from this site", "definition": "[the starting surface] + 2 CH₃SH → [the surface without its Mg atom and 2 F] + Mg(SCH₃)₂ + 2 HF", "eV": {"r²SCAN+rVV10": 7.63, "HSE06-D3(BJ)": 7.16, "rev-vdW-DF2": 6.86, "RPBE": 5.73, "ωB97M-V": 7.37}, "agreement": "The 4 methods with dispersion agree on the sign, and span 0.77 eV, or 10% of r²SCAN+rVV10's value. RPBE, without dispersion, has the same sign as r²SCAN+rVV10."}, {"quantity": "energy of the vacancy's healing", "definition": "[the surface without its Mg atom and 2 F] → [the surface without its Mg atom and 2 F, with its other metal atoms free to change sites]", "eV": {"HSE06-D3(BJ)": -0.99, "rev-vdW-DF2": -1.0, "RPBE": -0.99, "ωB97M-V": -1.03}}, {"quantity": "energy of the whole removal from the bulk crystal", "definition": "[one Mg atom's share of the bulk crystal] + 2 CH₃SH → Mg(SCH₃)₂ + 2 HF", "eV": {"r²SCAN+rVV10": 5.79, "HSE06-D3(BJ)": 5.44, "rev-vdW-DF2": 5.25, "RPBE": 4.4, "ωB97M-V": 5.59}, "agreement": "The 4 methods with dispersion agree on the sign, and span 0.54 eV, or 9% of r²SCAN+rVV10's value. RPBE, without dispersion, has the same sign as r²SCAN+rVV10."}], "notes": ["In the search for the surface with 2 SCH₃ on its Mg atom and 2 F fewer, the learned potential met a form 0.25 eV below its own lowest, in which a ligand was no longer bonded to the reacting atom, and which DFT didn't calculate. That form was passed over, so the state may be metastable.", "The energies of leaving and removal are to the vacancy at the atom's own site. Adding the energy of healing gives them once its neighbours have moved."], "states": {"about": "All of these are r²SCAN+rVV10's, unless a key names another method. An atom's number is its place in the cell, and a bonded neighbour is any atom within about 1.3 times the sum of the covalent radii. A slab's gap and edges are those of the whole thin slab at its k-points, surface states and underside included, so they aren't the material's own. Where a molecule has no bound empty level, its LUMO is a state of its box. The dipole is the whole cell's, and is positive where its positive end is on top. Numbers differ from state to state. Positions are those of the reacting atom, its ligands and their bonded neighbours, or of the atoms around a vacancy, with the vacuum along +z.", "each": [{"state": "the starting surface", "formula": "Mg₄₈F₉₆", "bonded_neighbours_Å": {"Mg47": "F111 1.91, F96 1.96, F128 1.96, F121 1.96, F118 1.96"}, "bonds_that_tie_it_to_the_surface_Å": {"Mg47": [1.91, 1.96, 1.96, 1.96, 1.96]}, "bader_charges_e": {"Mg47": 1.8}, "gap_eV": {"r²SCAN+rVV10": 6.8, "HSE06-D3(BJ)": 8.13}, "band_edges_from_the_vacuum_eV": {"r²SCAN+rVV10": {"highest_filled": -9.19, "lowest_empty": -2.39}, "HSE06-D3(BJ)": {"highest_filled": -10.33, "lowest_empty": -2.2}}, "dipole_e_Å": 0.01, "positions_Å": "Mg47 3.25 3.04 13.72; F96 2.03 4.55 13.90; F111 3.25 3.04 11.81; F118 4.48 1.52 13.90; F121 4.49 4.55 13.90; F128 2.03 1.52 13.91"}, {"state": "the surface with 1 SCH₃ on its Mg atom and 1 F fewer", "formula": "Mg₄₈CH₃SF₉₅", "other_starts_relaxed_by_dft_lie_higher_by_eV": [0.0, 0.28, 0.28], "bonded_neighbours_Å": {"Mg47": "F111 1.99, F96 2.01, F121 2.02, F128 2.02, F118 2.02, S144 2.69"}, "bonds_that_tie_it_to_the_surface_Å": {"Mg47": [1.99, 2.01, 2.02, 2.02, 2.02]}, "ligands'_bonds_to_metal_atoms_Å": ["SCH₃: S144–Mg34 2.54, S144–Mg36 2.57, S144–Mg47 2.69"], "rise_from_its_starting_place_Å": 0.1, "bader_charges_e": {"Mg47": 1.79, "S144": -0.88, "sum over the ligands": -0.8}, "gap_eV": {"r²SCAN+rVV10": 4.12, "HSE06-D3(BJ)": 4.88}, "dipole_e_Å": 0.27}, {"state": "the surface with 2 SCH₃ on its Mg atom and 2 F fewer", "formula": "Mg₄₈C₂H₆S₂F₉₄", "other_starts_relaxed_by_dft_lie_higher_by_eV": [0.02, 0.02, 0.44], "bonded_neighbours_Å": {"Mg47": "F121 1.95, F111 2.02, F118 2.05, F96 2.07, S148 2.42, S143 2.66"}, "bonds_that_tie_it_to_the_surface_Å": {"Mg47": [1.95, 2.02, 2.05, 2.07]}, "ligands'_bonds_to_metal_atoms_Å": ["SCH₃: S143–Mg34 2.52, S143–Mg36 2.54, S143–Mg47 2.66", "SCH₃: S148–Mg20 2.48, S148–Mg46 2.39, S148–Mg47 2.42"], "rise_from_its_starting_place_Å": 0.15, "bader_charges_e": {"Mg47": 1.76, "S143": -0.88, "S148": -0.91, "sum over the ligands": -1.58}, "gap_eV": {"r²SCAN+rVV10": 4.27, "HSE06-D3(BJ)": 5.04}, "band_edges_from_the_vacuum_eV": {"r²SCAN+rVV10": {"highest_filled": -6.1, "lowest_empty": -1.83}, "HSE06-D3(BJ)": {"highest_filled": -6.68, "lowest_empty": -1.65}}, "dipole_e_Å": 0.5, "positions_Å": "Mg20 -0.10 1.52 13.97; Mg34 6.60 1.41 13.86; Mg36 6.56 4.65 13.84; Mg46 3.50 -0.10 13.74; Mg47 3.64 3.16 13.87; F96 2.17 4.60 14.04; F111 3.21 3.05 11.90; F118 4.67 1.46 13.40; F121 4.62 4.79 13.43; S143 5.68 3.01 15.58; C144 6.31 3.76 17.12; H145 7.28 3.32 17.35; H146 6.41 4.83 16.99; H147 5.62 3.54 17.92; S148 2.19 1.52 14.90; C149 1.94 1.52 16.70; H150 1.37 0.64 16.96; H151 2.91 1.52 17.19; H152 1.38 2.42 16.95"}, {"state": "CH₃SH", "formula": "CH₄S", "bonded_neighbours_Å": {"H1": "S2 1.34"}, "bader_charges_e": {"H1": -0.06, "S2": 0.02}}, {"state": "HF", "formula": "HF", "bonded_neighbours_Å": {"H1": "F2 0.92"}, "bader_charges_e": {"H1": 0.72, "F2": -0.72}}, {"state": "the surface without its Mg atom and 2 F", "formula": "Mg₄₇F₉₄", "other_starts_relaxed_by_dft_lie_higher_by_eV": [0.09, 0.3], "bonded_neighbours_Å": {"F109": "Mg31 1.88, Mg29 1.89", "F94": "Mg47 1.87, Mg22 1.88", "F116": "Mg46 1.85, Mg34 1.88", "F125": "Mg20 1.86, Mg46 1.88", "Mg47": "F94 1.87, F131 1.89, F112 1.94, F97 2.03, F121 2.07", "Mg36": "F130 1.87, F131 1.88, F117 1.92, F119 2.04, F118 2.06", "Mg22": "F94 1.88, F127 1.89, F96 1.94, F126 1.98, F95 2.09", "Mg20": "F125 1.86, F133 1.90, F124 1.94, F126 1.99, F93 2.02"}, "gap_eV": {"r²SCAN+rVV10": 6.23, "HSE06-D3(BJ)": 7.53}, "dipole_e_Å": 0.28, "positions_Å": "Mg20 -0.02 1.34 13.72; Mg22 0.05 4.73 13.71; Mg36 6.48 4.38 13.76; Mg47 3.29 5.99 13.79; F94 1.91 4.73 13.98; F109 3.29 3.06 11.81; F116 4.62 1.34 13.96; F125 1.82 1.34 13.99"}, {"state": "Mg(SCH₃)₂", "formula": "MgC₂H₆S₂", "bonded_neighbours_Å": {"Mg1": "S2 2.29, S7 2.29"}, "bader_charges_e": {"Mg1": 1.6, "S2": -0.81, "S7": -0.81}, "homo_lumo_gap_eV": {"r²SCAN+rVV10": 4.05, "HSE06-D3(BJ)": 4.53}, "positions_Å": "Mg1 8.97 8.86 9.63; S2 9.55 8.40 7.47; C3 9.33 6.58 7.34; H4 8.30 6.29 7.53; H5 9.58 6.31 6.32; H6 9.99 6.05 8.01; S7 8.38 9.32 11.80; C8 6.70 10.04 11.65; H9 6.00 9.34 11.18; H10 6.35 10.24 12.66; H11 6.71 10.97 11.09"}, {"state": "MgF₂", "formula": "MgF₂", "bonded_neighbours_Å": {"Mg1": "F3 1.74, F2 1.74"}, "bader_charges_e": {"Mg1": 1.78, "F3": -0.89}}, {"state": "the surface without its Mg atom and 2 F, with its other metal atoms free to change sites", "formula": "Mg₄₇F₉₄", "bonded_neighbours_Å": {"Mg22": "F95 1.91, F110 1.92, F120 1.97, F117 1.98, F127 1.99", "F110": "Mg22 1.92, Mg29 1.98, Mg31 1.99", "F117": "Mg46 1.95, Mg22 1.98, Mg34 2.05", "F95": "Mg22 1.91, Mg47 1.91", "F127": "Mg46 1.99, Mg22 1.99, Mg20 2.01", "F120": "Mg22 1.97, Mg47 1.97, Mg36 1.98", "Mg20": "F94 1.87, F133 1.90, F126 1.96, F93 2.01, F127 2.01", "Mg24": "F97 1.87, F128 1.90, F100 1.96, F99 2.01, F98 2.01"}, "gap_eV": {"r²SCAN+rVV10": 6.66, "HSE06-D3(BJ)": 7.96}, "dipole_e_Å": 0.46}]}, "run_times": ["r²SCAN+rVV10 relaxation in our DFT code, with the learned potential PET-MAD choosing the steps, 13 runs (141 to 152 atoms): 34 to 276 s each on 16 vCPUs (AMD EPYC, Intel Xeon).", "r²SCAN+rVV10 single point in our DFT code, with a search for lower electronic states, 13 runs (141 to 152 atoms): 56 to 231 s each on 16 vCPUs (AMD EPYC, AMD EPYC 9755, Intel Xeon).", "search for low forms with the learned potential PET-MAD and D3(BJ), 7 runs (141 to 152 atoms): 1,647 to 4,092 s each on 16 vCPUs (AMD EPYC, Intel Xeon).", "search for low forms with the learned potential PET-MAD and D3(BJ) (144 atoms): 3,133 s on 32 vCPUs (AMD EPYC).", "rev-vdW-DF2 single point in our DFT code, with a search for lower electronic states, 5 runs (141 to 152 atoms): 37 to 145 s each on 16 vCPUs (AMD EPYC, AMD EPYC 9755, Intel Xeon 6975P-C).", "RPBE single point in our DFT code, with a search for lower electronic states, 5 runs (141 to 152 atoms): 31 to 134 s each on 16 vCPUs (AMD EPYC, AMD EPYC 9755, Intel Xeon).", "HSE06-D3(BJ) single point in our DFT code, with a search for lower electronic states (144 atoms): 17 s on one H100.", "ωB97M-V single point in our DFT code, with a search for lower electronic states, 3 runs (141 to 144 atoms): 32 to 34 s each on one H200.", "HSE06-D3(BJ) single point in our DFT code, with a search for lower electronic states, 2 runs (148 to 152 atoms): 536 to 609 s each on 16 vCPUs (AMD EPYC 9755, Intel Xeon 6975P-C).", "ωB97M-V single point in our DFT code, with a search for lower electronic states, 2 runs (148 to 152 atoms): 1,749 to 1,834 s each on 16 vCPUs (Intel Xeon 6975P-C).", "search for a molecule's low forms with the learned potential OrbMol-v2, 4 runs (2 to 11 atoms): 11 to 19 s each on 8 vCPUs (AMD EPYC).", "r²SCAN+rVV10 relaxation of a molecule in our DFT code, with the learned potential OrbMol-v2 choosing the steps, 4 runs (2 to 11 atoms): 12 to 86 s each on 16 vCPUs (AMD EPYC).", "r²SCAN+rVV10 single point of a molecule in our DFT code, with a search for lower electronic states, 4 runs (2 to 11 atoms): 31 to 61 s each on 8 vCPUs (AMD EPYC).", "rev-vdW-DF2 single point of a molecule in our DFT code, with a search for lower electronic states, 4 runs (2 to 11 atoms): 17 to 55 s each on 8 vCPUs (AMD EPYC).", "RPBE single point of a molecule in our DFT code, with a search for lower electronic states, 4 runs (2 to 11 atoms): 9 to 31 s each on 8 vCPUs (AMD EPYC).", "HSE06-D3(BJ) single point of a molecule in our DFT code, with a search for lower electronic states, 4 runs (2 to 11 atoms): 19 to 76 s each on 8 vCPUs (AMD EPYC).", "ωB97M-V single point of a molecule in our DFT code, with a search for lower electronic states, 3 runs (2 to 6 atoms): 62 to 85 s each on 8 vCPUs (AMD EPYC).", "HSE06-D3(BJ) single point in our DFT code, with a search for lower electronic states, 2 runs (141 atoms): 14 to 17 s each on one H200.", "a run of our DFT code that needed more memory (11 atoms): 44 s on 8 vCPUs (AMD EPYC).", "ωB97M-V single point of a molecule in our DFT code, with a search for lower electronic states (11 atoms): 16 s on one H100.", "r²SCAN+rVV10 single point of the bulk crystal in our DFT code, with a search for lower electronic states (6 atoms): 4 s on 16 vCPUs (AMD EPYC).", "rev-vdW-DF2 single point of the bulk crystal in our DFT code, with a search for lower electronic states (6 atoms): 4 s on 16 vCPUs (AMD EPYC).", "RPBE single point of the bulk crystal in our DFT code, with a search for lower electronic states (6 atoms): 3 s on 16 vCPUs (AMD EPYC).", "HSE06-D3(BJ) single point of the bulk crystal in our DFT code, with a search for lower electronic states (6 atoms): 53 s on 16 vCPUs (AMD EPYC).", "ωB97M-V single point of the bulk crystal in our DFT code, with a search for lower electronic states (6 atoms): 18 s on one H200."]}